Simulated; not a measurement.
{"formula": "BaNi4O8", "space_group": "R-3m", "property": "phonon spectrum", "method": {"name": "harmonic phonons by finite displacements in r²SCAN+U", "program": "The DFT code for the forces and phonopy 4.13 for the interpolation, with our own scripts for the force constants and sums", "known_error": "In our tests of r²SCAN on magnetic insulators, mostly with a U, the highest optical frequency at Γ, without any longitudinal shift, was typically 1% from the measured one and at worst 35% (17 crystals), and the entropy, which lacks the spins' part, up to 22% too low (4)."}, "notes": ["The force constants are from frozen waves at 6 distinct wavevectors, on a superlattice that is at least 11 Å across.", "Its magnetic state has less symmetry than its space group, as has any distortion that comes with it, which can split modes, and where it makes two kinds of one named point, the softer is listed.", "The LO–TO splitting is from Born charges and ε∞ found by perturbation theory with PBEsol+U, on the crystal as relaxed in PBEsol+U, with a U of 6.2 eV on Ni, so the longitudinal modes and the highest frequency are less sure than the rest.", "The optical frequencies at Γ are without the shift of the longitudinal modes.", "The sums over the modes are given whether or not the crystal survives to each temperature, and leave out anharmonicity, thermal expansion and the spins' part.", "An instability between the calculated wavevectors could be missed, as could a weak one to a uniform strain.", "The Debye temperature is that of a Debye spectrum with the same mean frequency, and can lie far from the usual one, which rests on the sound waves.", "Wavevectors q are in the reciprocal axes of the conventional cell.", "The remaining notes are on the crystal's structure and ground state.", "In our tests on oxides of divalent Mn or Ni, the gap in r²SCAN with a U was mostly too narrow, by up to 1.8 eV.", "r²SCAN+U can choose the wrong magnetic order, or give one to a crystal that really has none."], "caution": "Some of these results are doubtful; see the notes after them.", "values": {"has_imaginary_modes": false, "highest_frequency_cm-1": 669, "optical_frequencies_at_gamma_cm-1": [65, 65, 152, 190, 251, 253, 263, 272, 272, 392, 394, 410, 410, 429, 438, 453, 453, 484, 500, 500, 516, 517, 532, 532, 532, 539, 539, 547, 570, 570, 580, 583, 590, 610, 610, 650], "highest_longitudinal_frequency_at_gamma_cm-1": 664, "frequencies_at_zone_boundary_cm-1": {"q = (0, 0, 3/2)": [38, 38, 58, 58, 111, 172, 192, 251, 254, 263, 274, 274, 392, 394, 400, 401, 432, 439, 452, 453, 483, 499, 499, 516, 517, 532, 533, 533, 546, 546, 561, 568, 568, 577, 584, 589, 611, 611, 669], "q = (0, 1/2, 1)": [52, 59, 114, 140, 150, 164, 176, 199, 241, 252, 265, 298, 320, 320, 397, 436, 445, 471, 501, 502, 511, 511, 518, 520, 523, 523, 527, 548, 551, 555, 562, 565, 565, 572, 581, 582, 602, 608, 639], "q = (1/2, 0, 1/2)": [56, 71, 95, 139, 156, 164, 176, 198, 238, 252, 263, 299, 319, 321, 396, 438, 444, 472, 502, 502, 502, 514, 519, 519, 522, 527, 527, 531, 556, 556, 562, 562, 574, 576, 581, 584, 594, 620, 642]}, "dispersion_cm-1": {"(ζ, 0, 0)": {"ζ = 0": [0, 0, 0, 65, 71, 152, 190, 251, 253, 263, 272, 273, 392, 396, 410, 410, 429, 438, 453, 453, 484, 500, 500, 517, 521, 532, 532, 539, 539, 547, 569, 570, 580, 583, 590, 591, 610, 635, 650], "ζ = 3/4*": [58, 60, 84, 94, 135, 151, 180, 231, 232, 253, 270, 278, 357, 362, 409, 420, 423, 459, 476, 482, 501, 506, 514, 515, 524, 529, 536, 537, 543, 546, 567, 569, 572, 576, 587, 596, 600, 620, 646], "ζ = 3/2": [52, 59, 114, 140, 150, 164, 176, 198, 241, 253, 263, 298, 316, 320, 397, 435, 446, 471, 500, 502, 510, 512, 518, 520, 523, 524, 527, 548, 551, 555, 562, 565, 565, 572, 580, 583, 602, 607, 640]}, "(ζ, ζ, 0)": {"ζ = 0": [0, 0, 0, 65, 71, 152, 190, 251, 253, 263, 272, 273, 393, 395, 410, 410, 429, 438, 453, 453, 484, 500, 500, 516, 521, 532, 532, 539, 539, 547, 569, 570, 580, 583, 590, 591, 610, 635, 650], "ζ = 1/3*": [55, 68, 108, 149, 151, 161, 203, 205, 227, 252, 277, 278, 279, 366, 366, 441, 464, 465, 497, 501, 502, 514, 515, 516, 525, 530, 542, 544, 544, 555, 559, 568, 571, 579, 586, 598, 601, 603, 618], "ζ = 1/2": [52, 59, 114, 140, 150, 164, 176, 198, 241, 253, 263, 298, 316, 320, 397, 435, 446, 471, 500, 502, 510, 512, 518, 520, 523, 524, 527, 548, 551, 555, 562, 565, 565, 572, 580, 583, 602, 607, 640]}, "(0, 0, ζ)": {"ζ = 0": [0, 0, 0, 65, 65, 190, 204, 251, 253, 263, 272, 272, 392, 393, 410, 410, 432, 438, 453, 453, 484, 500, 500, 516, 517, 532, 532, 532, 539, 539, 554, 569, 570, 583, 584, 590, 610, 610, 664], "ζ = 3/4*": [25, 25, 62, 62, 71, 190, 193, 251, 253, 263, 273, 273, 392, 394, 405, 405, 432, 439, 452, 453, 483, 499, 499, 516, 517, 532, 533, 533, 542, 542, 557, 569, 569, 579, 585, 590, 611, 611, 667], "ζ = 3/2": [38, 38, 58, 58, 111, 172, 192, 251, 254, 263, 274, 274, 392, 394, 400, 401, 432, 439, 452, 453, 483, 499, 499, 516, 517, 532, 533, 533, 546, 546, 561, 568, 568, 577, 584, 589, 611, 611, 669]}}, "density_of_states": {"bin_width_cm-1": 40, "percent_of_modes": [0, 6, 3, 4, 5, 3, 7, 3, 3, 3, 5, 5, 13, 17, 15, 6, 1]}, "mean_frequency_cm-1": 411, "mean_frequency_by_element_cm-1": {"Ba": 87, "Ni": 337, "O": 488}, "debye_temperature_of_the_mean_frequency_K": 788, "widest_gap_cm-1": 0, "zero_point_energy_meV_per_atom": 76.4, "vibrational_free_energy_meV_per_atom": {"50 K": 76, "100 K": 75, "200 K": 68, "298 K": 54, "600 K": -20, "1000 K": -173}, "vibrational_entropy_J_per_K_mol_atoms": {"50 K": 1.3, "100 K": 3.9, "200 K": 10.0, "298 K": 16.1, "600 K": 30.5, "1000 K": 42.5}, "isochoric_heat_capacity_J_per_K_mol_atoms": {"50 K": 2.3, "100 K": 5.5, "200 K": 12.9, "298 K": 17.7, "600 K": 22.7, "1000 K": 24.1}, "isochoric_specific_heat_at_298_K_J_per_g_K": 0.46, "mean_on_site_force_constant_N_per_m": {"Ba": 81, "Ni": 488, "O": 239}, "rms_displacement_along_one_axis_at_298_K_Å": null, "rms_displacement_along_one_axis_at_0_K_Å": null, "rms_displacement_by_axis_at_298_K_Å": null}, "structure": {"cell": {"a": 5.674, "c": 19.099}, "sites": [["Ba", "3a", 0, 0, 0], ["Ni", "3b", 0, 0, 0.5], ["Ni", "9d", 0.5, 0, 0.5], ["O", "6c", 0, 0, 0.2168], ["O", "18h", 0.1565, 0.8435, 0.1151]], "relaxed_in": "r²SCAN+U (U = 2.4 eV on Ni)", "starting_structure": "a calculated one from the Materials Project"}, "ground_state": {"method": "r²SCAN+U", "program": "dft", "energy_above_hull_meV_per_atom": 48, "magnetic_order": "antiferromagnetic"}, "notes_on_the_results": {"notes": ["No mode is imaginary at the wavevectors that were calculated. Between them the interpolation dips to 15i cm⁻¹ in a few modes, which is probably its own error.", "The zone's boundary is listed only where a wave doubles the cell. The softest mode there has 65% of its kinetic energy on Ni and 35% on O, and moves the atoms mostly perpendicular to c.", "The spectrum has no gap wider than 6 cm⁻¹.", "The displacements are unsettled and may be far off, and the sums at 50 to 200 K are less sure than the rest, since they rest on the longest waves, which the interpolation makes too soft.", "The forces are those of its calculated antiferromagnetic order at 0 K.", "The dispersion's lines are in the reciprocal axes of the conventional cell, and run from Γ up to the wave that doubles the primitive cell. A point with * is interpolated, which is least sure for the lowest branches, and can make a real mode imaginary. At ζ = 0 the longitudinal modes have their shift for that direction. The moments make some equivalent directions unlike. Each line is only one of those, and its indices don't say which. Here the interpolation may well make the lowest modes too soft."]}, "run_times": {"this_property": ["r²SCAN+U single point, 114 runs (spin-polarised): from 70 s (26 atoms, 180 k-points) to 7.9 min (52 atoms, 90 k-points) on 16 vCPUs, summing to 7.3 h.", "PBEsol+U single point, 4 runs (26 atoms, spin-polarised): from 30 s (30 k-points) to 86 s (120 k-points) on 4 vCPUs, summing to 3.8 min.", "PBEsol+U search for the lowest filling of the orbitals (26 atoms, 9 k-points, spin-polarised, light settings): 4.9 min on 4 vCPUs (Intel Xeon Platinum 8488C).", "PBEsol+U relaxation (26 atoms, 60 k-points, spin-polarised, 5 steps): 62 s on 4 vCPUs (Intel Xeon 6975P-C).", "PBEsol+U single point with band energies, 2 runs (26 atoms, 120 k-points, spin-polarised): 49 s (bands at 11 k-points) and 2.1 min (bands at 113 k-points) on 4 vCPUs (AMD EPYC).", "PBEsol+U single point with band energies (26 atoms, 120 k-points, bands at 31 k-points, spin-polarised): 18 s on 16 vCPUs (AMD EPYC).", "PBEsol+U DFPT permittivity and Born charges with their ground state (26 atoms, 120 k-points, 240-point k-mesh for the field's response in a reduced basis, spin-polarised): 9.8 min on 32 vCPUs (AMD EPYC).", "phonopy, phonon spectrum and thermal properties from given force constants (13 atoms): 19 s on 4 vCPUs (Intel Xeon).", "phonopy, phonon density of states from given force constants (13 atoms): 9 s on 4 vCPUs (Intel Xeon).", "phonopy, phonon dispersion from given force constants (13 atoms): 2 s on 4 vCPUs (Intel Xeon).", "Together these used 123 vCPU-hours."]}}